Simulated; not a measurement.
{"formula": "BiB3O6", "space_group": "C2", "property": "the elastic constants, and the bulk, shear and Young's moduli", "method": {"name": "small strains, starting from the crystal as relaxed in r²SCAN", "program": "our DFT code", "run_in": "r²SCAN", "as_run": ["Our DFT code strained the relaxed crystal, in r²SCAN."], "by_quantity": ["bulk modulus: r²SCAN, Hill's mean"], "in_general": "The cell is strained slightly along each independent direction, its atoms are relaxed, and the elastic constants are read from the stresses, in the ground state's own method and magnetic order. The moduli are Hill's means for a dense polycrystal at 0 K. They say how a perfect crystal gives at first, and nothing of when it yields or breaks. Our DFT code, VASP or ABINIT gives the forces and stresses, and our own scripts fit the constants to them. Outside our DFT code they also relax the atoms, and they correct VASP's stress for its cutoff."}, "notes": ["Our DFT code strained the relaxed crystal, in r²SCAN."], "caution": "Some of these results are doubtful; see the notes after them.", "values": {"bulk_modulus_in_GPa": 52, "shear_modulus_in_GPa": 32, "Young's_modulus_in_GPa": 79}, "structure": {"cell": {"a": 7.09, "b": 5.077, "c": 6.545, "beta": 105.25}, "sites": [["Bi", "2a", 0, 0, 0], ["B", "2b", 0, 0.7144, 0.5], ["B", "4c", 0.2485, 0.5585, 0.3052], ["O", "4c", 0.0927, 0.8894, 0.6829], ["O", "4c", 0.1477, 0.5486, 0.4519], ["O", "4c", 0.2084, 0.7034, 0.1227]], "relaxed_in": "r²SCAN", "starting_structure": "a measured one from the Crystallography Open Database"}, "notes_on_the_results": {"notes": ["Elastic constants in GPa (atoms relaxed under strains of about 1%, x along a and y in the plane of a and b): C₁₁ = 214, C₁₂ = 67.7, C₁₃ = 66.0, C₂₂ = 46.5, C₂₃ = 10.4, C₃₃ = 132, C₄₄ = 14.4, C₅₅ = 79.9, C₆₆ = 72.8, C₁₅ = −61.2, C₂₅ = 9.6, C₃₅ = −59.7, C₄₆ = −7.7.", "A polycrystal, by Hill's mean: bulk modulus 52.0 GPa, shear modulus 31.7 GPa, Young's modulus 79.0 GPa, Poisson's ratio 0.25. The crystal is so anisotropic that the mean is only a rough guide, since Reuss's and Voigt's bounds put the bulk modulus between 28.5 and 75.6 GPa and the shear modulus between 13.4 and 49.9 GPa."]}, "run_times": {"this_calculation": ["Our DFT code, r²SCAN relaxation in a fixed cell for the elastic constants, 9 runs (10 atoms, 192 k-points): from 14 s (7 steps) to 63 s (8 steps) on 16 vCPUs, summing to 4.8 min."]}}